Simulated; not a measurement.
{"formula": "LiInPaBr6", "space_group": "P-31c", "property": "effective masses", "method": {"name": "r²SCAN+rVV10 without spin–orbit coupling or phonons, as the bare bands' conductivity masses, averaged over each edge's carriers at 300 K", "program": "The DFT code and BoltzTraP2 26.3.1"}, "notes": ["A carrier's mass is the harmonic mean over directions.", "The distance to the next band is the least at one k-point, among the states within 0.1 eV of the edge.", "A density-of-states mass is that of one band with both spins which would hold as many carriers.", "The moments are held in their order, which a real crystal may have lost at 300 K. Another order, even of nearly the same energy, can halve or double a heavy mass.", "Values are capped at 50 mₑ. A heavier mass is only rough, and the interpolation's noise can make it far too light.", "In reality an actinide's 5f bands are much changed by spin–orbit coupling and by correlation, which are left out, so the figures for any edge that is made of them are only a rough guide.", "Coordinates of k are in the reciprocal axes of the conventional cell.", "The remaining notes are on the crystal's structure and ground state.", "Few compounds of Pa have been made, so a missing competing phase is likelier than usual.", "A partly filled 5f shell has several states in r²SCAN, and a calculation can end in one that is up to 0.1 eV per atom above the lowest, with another gap and another ranking of the magnetic orders.", "r²SCAN puts the filled 5f levels of protactinium too high and the empty ones too low, so the real gap may be much wider than r²SCAN's, as it was by 1.5 to 2 eV in our tests of three dioxides.", "With spin–orbit coupling a gap in r²SCAN+rVV10 is usually too narrow, so it needn't be nearer the real one than the gap without.", "r²SCAN+rVV10 can choose the wrong magnetic order, or give one to a crystal that really has none."], "caution": "Some of these results are doubtful; see the notes after them.", "structure": {"cell": {"a": 7.13, "c": 13.867}, "sites": [["Li", "2c", "1/3", "2/3", 0.25], ["In", "2b", 0, 0, 0], ["Pa", "2d", "2/3", "1/3", 0.25], ["Br", "12i", 0.0064, 0.3705, 0.134]], "relaxed_in": "r²SCAN+rVV10", "starting_structure": "a calculated one from the Alexandria database"}, "values": {"electron_mass_mₑ": 25, "electron_masses_by_direction_mₑ": {"in the ab plane": 21, "along c": 42}, "electron_density_of_states_mass_mₑ": 16, "effective_density_of_conduction_states_at_300_K_per_cm3": 1.5e+21, "conduction_bottom_at": "near k = (0.33, 0.33, 0.33)", "distance_to_the_next_conduction_band_of_its_spin_eV": 0.0, "distance_to_the_conduction_bottom_of_the_other_spin_eV": 0.41, "hole_mass_mₑ": "over 50", "hole_masses_by_direction_mₑ": {"in the ab plane": "over 50", "along c": "over 50"}, "hole_density_of_states_mass_mₑ": 17, "effective_density_of_valence_states_at_300_K_per_cm3": 1.8e+21, "valence_top_at": "Γ", "distance_to_the_next_valence_band_of_its_spin_eV": 0.0, "distance_to_the_valence_top_of_the_other_spin_eV": 0.84}, "ground_state": {"method": "r²SCAN+rVV10", "program": "dft", "energy_above_hull_meV_per_atom": 24, "magnetic_order": "ferromagnetic", "kind_of_order_is_decided_in_this_method": false}, "notes_on_the_results": {"notes": ["Two bands of one spin meet at the conduction bottom, to within 5 meV.", "Holes, whose edge lies at Γ: 1200 mₑ in the ab plane and 510 along c, with a harmonic mean of 830. Their density-of-states mass, that of one band with both spins which would hold as many carriers as all their valleys do, is 17.5 mₑ. At the edge's own wavevector, the next band of its spin lies 0.02 eV lower. Among the states within 0.1 eV of the edge, that vertical distance falls to zero. The other spin's edge lies about 0.84 eV lower.", "The gap of these bands, 1.21 eV, is well under HSE06's, 3.07, so their edges may be other states than the real ones, or have other shapes.", "The interpolation failed our checks on a uniform k-mesh of 108 points, so these masses are from one of 320, with any finer points near the band edges.", "The remaining notes are on the crystal's structure and ground state.", "The ground state's moments on protactinium are the spins alone, without the orbital moments that spin–orbit coupling brings. The real moments on protactinium, and their order, may be quite different, or they may vanish.", "The magnetic order is undecided, since the lowest states are too close to rank with confidence. The spins lie 7.1 Å or more apart and hardly couple, so they would be paramagnetic at all but the lowest temperatures."], "on_the_method": {"known_error": "We have no test on magnets or on bands as narrow as its electrons' and holes', whose masses depend strongly on the functional, and whose real carriers often hop as small polarons."}}, "run_times": {"this_property": ["r²SCAN+rVV10 single point with band energies, 10 runs (18 atoms, 75 k-points, spin-polarised): from 13 s (bands at 1 k-point) to 2.9 min (bands at 320 k-points) on 16 vCPUs, summing to 10 min.", "BoltzTraP2, band interpolation and Boltzmann transport, 2 runs (18 atoms, 20 bands): 4 s (28 irreducible k-points) and 4 s (94 irreducible k-points) on 4 vCPUs (Intel Xeon).", "Together these used 2.7 vCPU-hours."]}}